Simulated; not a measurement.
{"formula": "Ba3Sr2Pd", "space_group": "Immm", "property": "Bader charges", "method": {"name": "r²SCAN, with Bader's analysis of the density", "program": "our DFT code", "known_error": "In our tests on over 100 crystals, our DFT code's and VASP's mean charges of an element differed by 0.01 e in the median, and by about 0.3 e at most, in perchlorates, where our DFT code's match a calculation with all the electrons."}, "notes": ["Sites are numbered by element in the order of the structure's list, and are given only where an element's atoms differ by 0.05 e or more.", "A Bader charge is not an oxidation state: in a salt it's usually smaller, and in an alloy it also counts how the atoms share the space.", "Our own script averages the atoms' charges, and gives any maximum of the density on a bond between two like atoms of a non-metal or metalloid to those atoms.", "Electrons between the atoms, as in an electride, count as an atom's unless the density has a maximum there."], "caution": "The crystal's structure or ground state is in some doubt; see the notes after the results.", "structure": {"cell": {"a": 4.505, "b": 6.347, "c": 22.497}, "sites": [["Ba", "2a", 0, 0, 0], ["Ba", "4i", 0, 0, 0.4015], ["Sr", "4i", 0, 0, 0.2036], ["Pd", "2d", 0.5, 0, 0.5]], "relaxed_in": "r²SCAN", "starting_structure": "a calculated one from the Alexandria database"}, "values": {"mean_charges_e": {"Ba": 0.78, "Sr": -0.32, "Pd": -1.71}, "charges_of_unlike_sites_e": {"Ba1": 0.7, "Ba2": 0.83}, "mean_basin_volumes_Å3": {"Ba": 44.7, "Sr": 71.9, "Pd": 43.7}}, "ground_state": {"method": "r²SCAN", "program": "our DFT code", "energy_above_hull_meV_per_atom": 34, "magnetic_order": "ferromagnetic", "kind_of_order_is_decided_in_this_method": false}, "notes_on_the_results": {"notes": ["The remaining notes are on the crystal's structure and ground state.", "The magnetic order is undecided, since a rougher run with opposed spins, which are slight within the atomic spheres, ended near or below parallel spins and wasn't followed up. DFT often gives a metal weak moments that the real one lacks, so this one's may not be real."]}, "run_times": {"this_property": ["Our DFT code, r²SCAN single point with Bader charges (6 atoms, 336 k-points, spin-polarised): 53 s on 16 vCPUs (AMD EPYC)."]}}